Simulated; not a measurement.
{"formula": "Zr13Bi3", "space_group": "Amm2", "property": "plasma frequency and Fermi velocity", "method": {"name": "r²SCAN", "program": "The DFT code and BoltzTraP2 26.3.1", "known_error": "In our tests on 28 metals, its plasma frequencies missed the measured ones by 13% in the median and were mostly too high, most of all in the magnets Fe and FeSn, at 1.7 and 2.6 times the measured."}, "notes": ["BoltzTraP2 interpolated the bands from 666 irreducible k-points. The sums over the Fermi surface are at 300 K, without spin–orbit coupling. The plasma frequency is Drude's, unscreened. All electrons are taken to have one mean free path λ, which isn't calculated. Correlations that make electrons heavier are left out."], "structure": {"cell": {"a": 8.488, "b": 9.178, "c": 9.702}, "sites": [["Zr", "2a", 0, 0, 0], ["Zr", "2a", 0, 0, 0.4714], ["Zr", "2b", 0.5, 0, 0.4847], ["Zr", "4c", 0.2553, 0, 0.246], ["Zr", "4d", 0, 0.2422, 0.2324], ["Zr", "4e", 0.5, 0.2352, 0.7358], ["Zr", "8f", 0.2531, 0.2427, 0.9816], ["Bi", "2b", 0.5, 0, 0.0153], ["Bi", "4c", 0.2368, 0, 0.719]], "relaxed_in": "r²SCAN", "starting_structure": "a calculated one from the Alexandria database"}, "values": {"plasma_frequency_eV": 2.26, "rms_fermi_velocity_1e5_m_per_s": 2.18, "resistivity_times_mean_free_path_1e-16_ohm_m2": 22.5, "lowest_plasma_frequency_eV": 1.41, "highest_plasma_frequency_eV": 2.67, "resistivity_times_mean_free_path_along_best_axis_1e-16_ohm_m2": 16.7, "resistivity_times_mean_free_path_along_worst_axis_1e-16_ohm_m2": 51.6}, "ground_state": {"method": "r²SCAN", "program": "dft", "energy_above_hull_meV_per_atom": 75, "magnetic_order": "none"}, "notes_on_the_results": {"notes": ["The plasma frequency is 2.67 eV along c, 2.48 along b and 1.41 along a, with a root mean square of 2.26. On their own k-mesh, these sums have 0.97 states per eV and atom at the Fermi level.", "The resistivity times λ is 16.7 × 10⁻¹⁶ Ω m² along c, 18.3 along b and 51.6 along a, with a harmonic mean of 22.5."]}, "run_times": {"this_property": ["r²SCAN single point with band energies, 7 runs (16 atoms, 128 k-points): from 22 s (bands at 260 k-points) to 2.1 min (bands at 666 k-points) on 16 vCPUs, summing to 7.8 min.", "BoltzTraP2, band interpolation and Boltzmann transport, 4 runs (16 atoms): from 2 s (13 bands, 45 irreducible k-points) to 5 s (14 bands, 666 irreducible k-points) on 4 vCPUs (AMD EPYC), summing to 13 s.", "Together these used 2.1 vCPU-hours."]}}